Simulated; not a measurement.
{"formula": "Hg2CdSe2S", "space_group": "Cmc2_1", "property": "spin–orbit splittings at the band edges", "method": {"name": "r²SCAN with spin–orbit coupling", "program": "dft", "known_error": "In our tests on 11 semiconductors with no atom heavier than tellurium, r²SCAN's split-off energies were typically 5% under the measured ones (in Carrier and Wei, arXiv:cond-mat/0403409), while its gaps are usually too narrow, and its spin splittings have had only one test against measurement (Sakano et al., arXiv:1205.3005)."}, "notes": ["The bands, and so the gap, were made self-consistent with spin–orbit coupling, with no atom moved.", "The ground state's gap with the coupling is from another run, whose band edges were sought in another way."], "caution": "Some of these results are doubtful; see the notes after them.", "structure": {"cell": {"a": 12.823, "b": 7.397, "c": 6.99}, "sites": [["Hg", "8b", 0.1622, 0.1732, 0], ["Cd", "4a", 0, 0.3433, 0.4815], ["Se", "8b", 0.1637, 0.1685, 0.618], ["S", "4a", 0, 0.3398, 0.1191]], "relaxed_in": "r²SCAN+rVV10", "starting_structure": "a calculated one from the Alexandria database"}, "values": {"r²SCAN_gap_without_the_coupling_eV": 0.13, "r²SCAN_gap_with_the_coupling_eV": 0.08, "valence_top_at": "Γ", "conduction_bottom_at": "Γ", "valence_spin_splitting_meV": 0, "valence_spin_splitting_coefficient_α_eV_Å": 0.12, "conduction_spin_splitting_meV": 0, "conduction_spin_splitting_coefficient_α_eV_Å": 0.71}, "ground_state": {"method": "r²SCAN+rVV10", "program": "dft", "energy_above_hull_meV_per_atom": 39, "magnetic_order": "none"}, "notes_on_the_results": {"notes": ["In so narrow a gap the coupling may have inverted the bands, which this calculation doesn't check.", "r²SCAN's gap with the coupling, 0.08 eV, is well under HSE06's with spin–orbit coupling, 0.54, which can make the spin splittings many times too large.", "Without the coupling, the valence edge at Γ has three levels within 111 meV. With it, the second pair of levels there lies 43 meV lower than the first, and the third 224 meV lower. The closest fit to one threefold level has a split-off energy of 178 meV. That doesn't count as a value, since the coupling may have carried them past the other edge.", "Without the coupling, the conduction edge isn't a threefold level that lies clear of the other bands, so it gets no split-off energy.", "Spins at the valence edge: the band's two branches lie within 1 meV of each other. Near Γ they part by 2αk, with a linear coefficient α of 0.12 eV Å along [0 1 0], 0.06 along [1 0 0], and next to nothing at right angles to both. The spins circle round the point at right angles to k, in Rashba's pattern. Their component along any one axis makes up at most 54% of their squared length, with each direction of k weighted by its splitting squared. Rashba's pattern makes up 100% of the spins' squared length, with the same weights.", "Spins at the conduction edge: the band's two branches lie within 1 meV of each other. Near Γ they part by 2αk, with a linear coefficient α of 0.71 eV Å along [0 1 0], 0.60 along [1 0 0], and next to nothing at right angles to both. The spins circle round the point at right angles to k, in Rashba's pattern. Their component along any one axis makes up at most 59% of their squared length, with each direction of k weighted by its splitting squared. Rashba's pattern makes up 99% of the spins' squared length, with the same weights.", "The remaining notes are on the crystal's structure and ground state.", "In r²SCAN+rVV10, a gap as narrow as this crystal's is often half the real one, or less."]}, "run_times": {"this_property": ["r²SCAN single point, 2 runs (12 atoms): 12 s (36 k-points) and 32 s (120 k-points) on 4 vCPUs (AMD EPYC).", "r²SCAN single point with band energies (12 atoms, 72 k-points, bands at 84 k-points): 37 s on 16 vCPUs (Intel Xeon).", "r²SCAN single point with band energies, 2 runs (12 atoms, 72 k-points, bands at 4 k-points): 15 to 23 s each on 4 vCPUs (AMD EPYC).", "r²SCAN+SOC single point with band energies (12 atoms, 48 k-points, with a search for the band edges over many further k-points): 94 s on 16 vCPUs (AMD EPYC).", "Together these used 40 vCPU-minutes."]}}